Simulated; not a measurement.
{"formula": "NbRuAs", "space_group": "P-62m", "property": "Bader charges", "method": {"name": "r²SCAN, with Bader's analysis of the density", "program": "our DFT code", "known_error": "In our tests on over 100 crystals, our DFT code's and VASP's mean charges of an element differed by 0.01 e in the median, and by about 0.3 e at most, in perchlorates, where our DFT code's match a calculation with all the electrons."}, "notes": ["Sites are numbered by element in the order of the structure's list, and are given only where an element's atoms differ by 0.05 e or more.", "A Bader charge is not an oxidation state: in a salt it's usually smaller, and in an alloy it also counts how the atoms share the space.", "Our own script averages the atoms' charges, and gives any maximum of the density on a bond between two like atoms of a non-metal or metalloid to those atoms.", "Electrons between the atoms, as in an electride, count as an atom's unless the density has a maximum there."], "caution": "The crystal's structure or ground state is in some doubt; see the notes after the results.", "values": {"mean_charges_e": {"Nb": 1.24, "Ru": -0.46, "As": -0.78}, "charges_of_unlike_sites_e": {"As1": -0.55, "As2": -0.9}, "mean_basin_volumes_Å3": {"Nb": 13.9, "Ru": 16.1, "As": 16.1}}, "structure": {"cell": {"a": 6.415, "c": 3.882}, "sites": [["Nb", "3f", 0.4132, 0, 0], ["Ru", "3g", 0.7472, 0, 0.5], ["As", "1a", 0, 0, 0], ["As", "2d", "1/3", "2/3", 0.5]], "relaxed_in": "r²SCAN", "starting_structure": "a calculated one from the Open Quantum Materials Database"}, "ground_state": {"method": "r²SCAN", "program": "our DFT code", "energy_above_hull_meV_per_atom": 115, "magnetic_order": "ferromagnetic"}, "notes_on_the_results": {"notes": ["The remaining notes are on the crystal's structure and ground state.", "The crystal lies 115 meV per atom above another structure of this formula, one built by analogy with a form of NbRuSb, in space group F-43m.", "DFT often gives a metal weak moments that the real one lacks, so this one's may not be real."]}, "run_times": {"this_property": ["Our DFT code, r²SCAN single point with Bader charges (9 atoms, 832 k-points, spin-polarised): 2.7 min on 4 vCPUs (Intel Xeon)."]}}